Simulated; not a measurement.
{"formula": "K3Ho3ZrS8", "space_group": "R-3m", "property": "relaxed structure and formation energy", "method": {"name": "r²SCAN+rVV10", "program": "our DFT code"}, "notes": ["A learned potential took the relaxation's first steps, and DFT finished it. No distortion of lower symmetry was looked for, except any that an order of spins or orbitals brings, so the crystal may be unstable against one.", "The hull is built from a list of measured and predicted phases of these elements, in the same method. Most of those were relaxed by a learned potential and then loosely by DFT, which in a few left the potential's cell as it was.", "A label such as S1 counts that element's sites, in the structure's order.", "Our list of phases has no other structure of this formula, so none was compared.", "Ho is calculated as trivalent, with its 4f electrons held in the core, so their moment and levels are left out. Its PAW file is pslibrary's, regenerated with an added f projector that was set by agreement with VASP.", "Holding 4f in the core leaves false steps in formation energy from one lanthanide to the next. The energy above the hull mostly cancels these steps. A frozen 4f shell overstates the lanthanides' contraction. In our r²SCAN tests against measured cells, insulators' volumes were typically 2% too large with Pr or Nd and 1 to 2% too small with Dy to Tm, against 0.5% too large with Y, La or Lu.", "The gap in r²SCAN+rVV10 is usually too narrow, but the 4f levels that are left out, above all Pr's and Tb's, can really lie inside a wide gap, and make the real one narrower still."], "values": {"formation_energy_eV_per_atom": -2.129, "energy_above_hull_meV_per_atom": 0, "band_gap_eV": 2.15, "gap_is_direct": true, "least_direct_gap_eV": 2.15, "density_g_per_cm3": 4.06, "volume_Å3_per_atom": 26.14, "magnetic_order_without_4f_moments": "none", "dimensions_of_bonding": 3, "is_polar": false, "nearest_neighbours_Å": {"Zr–S": 2.6, "Ho–S": 2.71, "K–S": 3.15}, "neighbours": {"K": "6 S at 3.15 Å [KS₆ octahedron, angles 73 to 107°]", "Ho": "6 S (2 at 2.71 and 4 at 2.73 Å) [HoS₆ octahedron, angles 83 to 97°]", "Zr": "6 S at 2.60 Å [ZrS₆ octahedron]", "S1": "3 Ho at 2.71 Å and 3 K at 3.15 Å", "S2": "1 Zr at 2.60 Å, 2 Ho at 2.73 Å and 2 K at 3.15 Å"}, "shortest_distances_of_other_pairs_Å": {"K–K": 3.92, "Ho–Ho": 3.92, "Ho–Zr": 3.92}, "lowest_mixture_of_other_formulas": [{"formula": "KHoS2", "space_group": "R-3m", "share_of_atoms": 0.8, "formation_energy_eV_per_atom": -2.208, "structure_is_from": "the Materials Project"}, {"formula": "ZrS2", "space_group": "P-3m1", "share_of_atoms": 0.2, "formation_energy_eV_per_atom": -1.796, "structure_is_from": "the Materials Project"}], "energy_above_that_mixture_meV_per_atom": -4}, "structure": {"cell": {"a": 7.835, "c": 22.126}, "sites": [["K", "9d", 0.5, 0, 0.5], ["Ho", "9e", 0.5, 0, 0], ["Zr", "3a", 0, 0, 0], ["S", "6c", 0, 0, 0.2659], ["S", "18h", 0.1595, 0.8405, 0.0652]], "relaxed_in": "r²SCAN+rVV10", "before_relaxation": {"source": "a calculated one from the Alexandria database", "space_group": "R-3m", "cell": {"a": 7.902, "c": 22.49}, "sites": [["K", "9d", 0.5, 0, 0.5], ["Ho", "9e", 0.5, 0, 0], ["Zr", "3a", 0, 0, 0], ["S", "6c", 0, 0, 0.2666], ["S", "18h", 0.1593, 0.8407, 0.0644]]}}, "notes_on_the_results": {"notes": ["Through its 6 S, Ho shares edges with 4 Ho and 2 Zr. Through its 6 S, Zr shares edges with 6 Ho. That count leaves out K.", "The formation energy is relative to bcc K, hcp Ho (taken without spin, though weak 5d moments would lower that metal by about 20 meV per atom in r²SCAN with 4f frozen), ω-Zr (lower in r²SCAN+rVV10 than its usual form) and orthorhombic S₈.", "No moments survive from a start with parallel spins.", "The band gap is direct, at Γ."], "on_the_method": {"known_error": "On compounds with a large volume per atom in our tests, it missed measured formation enthalpies by 0.06 eV per atom and volumes by 1.7% on average. Its competing phases and elements may have used any of our builds. Put on one zero, their energies agreed within 0.13 meV per atom in nine of ten, but about one magnetic run in fifty ended in another state."}}, "run_times": {"relaxation_and_ground_state": ["The learned potential PET-OMat, first guess at the structure, which DFT may not use (15 atoms): 8 s on 4 vCPUs (AMD EPYC).", "Our DFT code, r²SCAN+rVV10 single point, 2 runs (15 atoms): 6 s (25 k-points, spin-polarised) and 7 s (100 k-points) on 4 vCPUs (AMD EPYC).", "Our DFT code, r²SCAN+rVV10 relaxation (15 atoms, 25 k-points, 5 steps): 8 s on 4 vCPUs (AMD EPYC).", "Our DFT code, r²SCAN+rVV10 single point with band energies (15 atoms, 25 k-points, bands at 38 k-points): 5 s on 16 vCPUs (AMD EPYC).", "Our DFT code, r²SCAN+rVV10 single point with band energies (15 atoms, 25 k-points, bands at 3 k-points): 5 s on 4 vCPUs (AMD EPYC).", "Together these used 3.6 vCPU-minutes."]}}